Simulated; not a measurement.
{"formula": "BaPuO3", "space_group": "Pnma", "property": "Bader charges", "method": {"name": "r²SCAN+U (U = 1 eV on Pu), with Bader's analysis of the density", "program": "our DFT code", "known_error": "In our tests on over 100 crystals, our DFT code's and VASP's mean charges of an element differed by 0.01 e in the median, and by about 0.3 e at most, in perchlorates, where our DFT code's match a calculation with all the electrons."}, "notes": ["A Bader charge is not an oxidation state: in a salt it's usually smaller, and in an alloy it also counts how the atoms share the space.", "Our own script averages the atoms' charges, and gives any maximum of the density on a bond between two like atoms of a non-metal or metalloid to those atoms.", "The values leave out spin–orbit coupling.", "The remaining notes are on the crystal's structure and ground state.", "With spin–orbit coupling a gap in r²SCAN+U is usually too narrow, so it needn't be nearer the real one than the gap without.", "r²SCAN+U can choose the wrong magnetic order, or give one to a crystal that really has none."], "caution": "The crystal's structure or ground state is in some doubt; see the notes after the results.", "values": {"mean_charges_e": {"Ba": 1.57, "Pu": 2.4, "O": -1.32}, "mean_basin_volumes_Å3": {"Ba": 24.0, "Pu": 15.9, "O": 14.9}}, "structure": {"cell": {"a": 6.189, "b": 8.769, "c": 6.232}, "sites": [["Ba", "4c", 0.0154, 0.25, 0.4897], ["Pu", "4a", 0, 0, 0], ["O", "4c", 0.4872, 0.25, 0.5738], ["O", "8d", 0.2327, 0.5443, 0.7326]], "relaxed_in": "r²SCAN+U (U = 1 eV on Pu)", "starting_structure": "a measured one from the Crystallography Open Database"}, "ground_state": {"method": "r²SCAN+U", "program": "our DFT code", "energy_above_hull_meV_per_atom": 0, "magnetic_order": "ferromagnetic"}, "notes_on_the_results": {"notes": ["The remaining notes are on the crystal's structure and ground state.", "The ground state's moments on plutonium are the spins alone, without the orbital moments that spin–orbit coupling brings. The real moments on plutonium, and their order, may be quite different, or they may vanish."]}, "run_times": {"this_property": ["Our DFT code, r²SCAN+U single point with Bader charges (20 atoms, 144 k-points, spin-polarised): 54 s on 16 vCPUs (AMD EPYC)."]}}